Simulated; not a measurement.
{"formula": "Y4Bi2AsS", "space_group": "P2/m", "property": "electric field gradients and quadrupole couplings", "method": {"name": "r²SCAN+rVV10", "program": "dft", "known_error": "In our tests on 74 crystals, 83 quadrupole couplings of various elements lay typically 10% from the measured ones, and within 25% four times in five, though small ones can be far off."}, "notes": ["The gradients are for atoms at rest. Vzz is the tensor's principal value of largest size. A coupling is the size of eQVzz/h, for the isotope's tabulated quadrupole moment Q (Stone, IAEA, INDC(NDS)-0833, 2021, and for Bi arXiv:2503.19488). A site's number counts its element's sites in the structure's order. The gradients are calculated with harder PAW data than usual, which can change the gradients at elements other than Bi by about a tenth.", "Spin–orbit coupling is left out, which can move the gradients at and beside Bi. In our tests it moved some heavy elements' by next to nothing, and Bi's in Bi₂Se₃ by over half."], "caution": "Some of these results are doubtful; see the notes after them.", "structure": {"cell": {"a": 7.288, "b": 4.214, "c": 7.376, "beta": 109.29}, "sites": [["Y", "2m", 0.242, 0, 0.7268], ["Y", "2n", 0.2566, 0.5, 0.2728], ["Bi", "1a", 0, 0, 0], ["Bi", "1e", 0.5, 0.5, 0], ["As", "1f", 0, 0.5, 0.5], ["S", "1g", 0.5, 0, 0.5]], "relaxed_in": "r²SCAN+rVV10", "starting_structure": "a calculated one from the Alexandria database"}, "values": {"sites": {"Y1": {"Vzz_1e21_V_per_m2": 3.19, "asymmetry": 0.1}, "Y2": {"Vzz_1e21_V_per_m2": -3.19, "asymmetry": 0.18}, "Bi1": {"Vzz_1e21_V_per_m2": 3.57, "asymmetry": 0.12, "Vzz_axis": "at 44° to its shortest bond (to Y)", "isotope": "209Bi", "quadrupole_coupling_size_MHz": 36.5, "highest_NQR_line_MHz": 6.07}, "Bi2": {"Vzz_1e21_V_per_m2": 6.52, "asymmetry": 0.18, "Vzz_axis": "along c", "isotope": "209Bi", "quadrupole_coupling_size_MHz": 66.5, "highest_NQR_line_MHz": 11.1}, "As": {"Vzz_1e21_V_per_m2": -2.15, "asymmetry": 0.81, "isotope": "75As", "quadrupole_coupling_size_MHz": 16.2, "highest_NQR_line_MHz": 8.93}, "S": {"Vzz_1e21_V_per_m2": -1.4, "asymmetry": 0.78, "isotope": "33S", "quadrupole_coupling_size_MHz": 2.35, "highest_NQR_line_MHz": 1.29}}}, "ground_state": {"method": "r²SCAN+rVV10", "program": "dft", "energy_above_hull_meV_per_atom": 62, "magnetic_order": "none"}, "notes_on_the_results": {"notes": ["At Bi2, a coarser mesh of k-points changes the gradient by 6%.", "By Löwdin's projections, Bi1's p orbital along the axis of Vzz holds 1.32 electrons, and the two across it 1.31 each on average; Bi2's p orbital along the axis of Vzz holds 1.32 electrons, and the two across it 1.31 each on average. These counts move charge from anions to cations, so they compare only between sites with like neighbours, and to about 0.03 electron. In our tests an imbalance of under 0.2 electron followed the gradient poorly.", "At Y1, Y2, As and S, a coarser mesh of k-points may change the gradient by up to a quarter, or by 0.04 × 10²¹ V/m² where it is small.", "Where the asymmetry is near 1, Vzz's sign and axis say little."]}, "run_times": {"this_property": ["r²SCAN+rVV10 single point with electric field gradients, 2 runs (8 atoms, 800 eV cutoff): 80 s (864 k-points) and 2.7 min (1,936 k-points) on 16 vCPUs (Intel Xeon).", "r²SCAN+rVV10 single point (8 atoms, 420 k-points): 17 s on 16 vCPUs (Intel Xeon).", "Together these used 69 vCPU-minutes."]}}